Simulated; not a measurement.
{"material": "P2₁/c MoO₂(010) on I4/mcm TiSb₂(110)", "family": "joints between two conductors", "design": {"substrate": "TiSb2", "film": "MoO2", "fit": 1}, "method": "One abrupt interface between two stoichiometric slabs in vacuum, at 0 K, with the film strained to the substrate. Indices are on the axes of each space group's standard setting. Each crystal was relaxed beforehand in r²SCAN+rVV10 in VASP. The learned potential PET-MAD ranked its faces and endings, and with D3 chose the arrangement, and but for magnetic metals and some other magnets set the film's thinning and inner displacements and each slab's far face, which DFT holds as they are. r²SCAN+rVV10 in our DFT code (PAW, 480 eV, dipole correction) relaxed up to 6 Å on each side of the interface, and the same atoms of each slab alone, for up to three pairs of endings. The values are those of the pair with the highest work of separation less the cost of its two cuts, which is the potential's less what the bare slabs gain in DFT.", "check_against_measurements": {"summary": "The works were compared with published values for 30 pairs. The 6 pairs of solid elements, whose values rest on estimated surface energies, were 0.27 J/m² off (root mean square), but the 24 of a metal on a carbide, nitride or boride, mostly measured as liquid drops and then raised by 28% (the median by which the solid metals' calculated surface energies exceed their liquids' measured surface tensions), were 1.3 J/m² too high on average, and their differences hardly beat predicting none (1.15 against 1.26 J/m²). The work functions of 41 faces, nearly all of elements, were 0.31 eV off, and 0.11 eV too low on average. Works between other compounds, and the distance, are unchecked. About a fifth of the library was added after this comparison: most of its magnets, ordered alloys and semimetals, every crystal of over 24 atoms, and those with Pr, Nd or a noble gas.", "properties": {"work of separation": {"bar": "missed, with an error in a change of 1.18 J/m², against a bar of 0.45 and 1.44 for predicting no change", "least_change_taken_as_resolved": "1.45 J/m²"}, "contact potential": {"bar": "missed, with an error in a change of 0.41 eV, against a bar of 0.30 and 0.82 for predicting no change", "least_change_taken_as_resolved": "0.45 eV"}}}, "warnings": ["MoO₂ is taken to have no magnetic order, and so has no spin here, whether or not r²SCAN would give it a moment.", "Nothing tests how far the two crystals would react in time, or whether this interface could be grown. Other faces, endings or oxygen contents can give very different values."], "caution": "Some of these results are doubtful; see the notes after them.", "substrate": {"formula": "TiSb2", "space_group": "I4/mcm", "lattice_lengths_A": [6.677, 6.677, 5.785], "face": "(110)", "cells_in_the_ending": 1, "outer_planes_before_relaxing": "Sb, Ti₂ at 0.9 Å, Sb at 1.9 Å", "on_the_relaxed_bare_face": "each element's outermost atom lies at a depth of 0.0 Å for Sb and 1.1 Å for Ti", "bare_work_function_eV": 4.74}, "film": {"formula": "MoO2", "space_group": "P2_1/c", "lattice_lengths_A": [5.534, 4.865, 5.636], "face": "(010)", "cells_in_the_ending": 1, "outer_planes_before_relaxing": "O₂, Mo₂ at 1.1 Å, O₂ at 2.1 Å, O₂ at 2.5 Å", "on_the_relaxed_bare_face": "each element's outermost atom lies at a depth of 0.0 Å for O and 1.3 Å for Mo", "note": "The lattice lengths are the unstrained crystal's, and the bare levels the strained film's.", "bare_work_function_eV": 6.17}, "fit": "1 cell of MoO₂(010) on 1 of TiSb₂(110), with [101] along [1-1-1], in 27.3 Å² and 48 atoms; the film is strained by +2.7% and −1.3% in the plane and −1.1% along its normal", "values": {"work_of_separation_J_per_m2": 2.36, "shortest_distance_across_A": 2.08, "contact_potential_eV": 1.43}, "standard_errors": {}, "definitions": {"work_of_separation_J_per_m2": "The energy to part the interface into two relaxed slabs, with the film still strained.", "shortest_distance_across_A": "The shortest distance between an atom of the substrate and one of the film.", "contact_potential_eV": "The film's work function less the substrate's, on the bare faces that join."}, "search": ["the learned potential PET-MAD, with D3's dispersion, relaxed 32 placings of 2 pairs of endings, and has a work of separation of 2.14 J/m² for this one", "TiSb₂ ends, before relaxing and in one cell of its face, in Sb, Ti₂ at 0.9 Å, Sb at 1.9 Å", "MoO₂ ends, before relaxing and in one cell of its face, in O₂, Mo₂ at 1.1 Å, O₂ at 2.1 Å, O₂ at 2.5 Å"], "other_endings": [], "bonding": "shortest distance across 2.08 Å (O–Ti, the film's atom first); contacts within 1.17 times their covalent radii and 0.7 Å of both atoms' shortest: O–Ti 14.6 per nm² at 2.08–2.15 Å, Mo–Sb 7.3 per nm² at 2.83–3.10 Å", "structure": {"cell_A": [[5.537, 0.0, 0.0], [-2.516, 4.933, 0.0], [0.0, 0.0, 40.32]], "symbols": "Sb Sb Sb Ti Ti Sb Sb Sb Sb Ti Ti Sb Sb Sb Sb Ti Ti Sb O O Mo Mo O O O O Mo Mo O O O O Mo Mo O O O O Mo Mo O O O O Mo Mo O O", "substrate_atoms": 18, "positions_from_the_learned_potential_A": [[2.22, 2.03, 7.43], [4.81, 0.45, 7.43], [-0.49, 3.71, 8.72], [2.27, 3.7, 9.81], [0.75, 1.23, 9.81], [3.52, 1.23, 10.65], [-1.73, 4.45, 12.14], [0.72, 2.95, 12.14], [3.52, 1.23, 13.57], [0.76, 1.23, 14.5], [2.27, 3.7, 14.5], [-0.5, 3.7, 15.38], [2.26, 1.94, 16.89], [4.77, 0.54, 16.9], [-0.52, 3.69, 18.19], [2.23, 3.67, 19.2], [0.71, 1.25, 19.43], [3.46, 1.18, 20.19], [0.88, 4.31, 32.89], [-1.83, 4.69, 32.63], [2.21, 4.17, 31.53], [-0.37, 4.29, 31.45], [3.72, 3.11, 30.66], [0.86, 3.0, 30.61], [4.89, 0.59, 30.27], [2.21, 0.75, 30.2], [3.74, 1.77, 29.15], [0.66, 1.63, 29.09], [2.17, 2.68, 28.2], [-0.5, 2.86, 28.1], [3.52, 0.37, 27.84], [0.67, 0.21, 27.76], [2.16, 4.1, 26.78], [-0.29, 4.26, 26.71], [3.72, 3.23, 25.74], [0.87, 3.09, 25.63], [4.91, 0.61, 25.47], [2.19, 0.79, 25.38], [3.73, 1.78, 24.41], [0.64, 1.64, 24.33], [2.22, 2.6, 23.3], [-0.55, 2.74, 23.15], [3.5, 0.15, 23.2], [0.68, 0.2, 22.96], [2.18, 4.07, 22.05], [-0.32, 4.25, 21.91], [-1.99, 4.41, 20.59], [0.96, 2.92, 20.74]], "relaxed_positions_A": [[2.22, 2.03, 7.43], [4.81, 0.45, 7.43], [-0.49, 3.71, 8.72], [2.27, 3.7, 9.81], [0.75, 1.23, 9.81], [3.52, 1.23, 10.65], [-1.73, 4.45, 12.14], [0.72, 2.95, 12.14], [3.52, 1.23, 13.57], [0.76, 1.23, 14.5], [2.27, 3.7, 14.5], [-0.51, 3.69, 15.36], [2.24, 1.94, 16.89], [4.76, 0.53, 16.91], [-0.52, 3.71, 18.17], [2.22, 3.68, 19.18], [0.72, 1.27, 19.47], [3.49, 1.26, 20.2], [0.92, 4.3, 32.87], [-1.8, 4.68, 32.62], [2.24, 4.16, 31.52], [-0.33, 4.28, 31.43], [3.75, 3.1, 30.64], [0.9, 2.99, 30.59], [4.93, 0.58, 30.25], [2.25, 0.74, 30.18], [3.77, 1.76, 29.14], [0.69, 1.62, 29.07], [2.21, 2.67, 28.18], [-0.46, 2.85, 28.08], [3.56, 0.37, 27.82], [0.71, 0.2, 27.74], [2.2, 4.09, 26.76], [-0.25, 4.25, 26.69], [3.76, 3.21, 25.74], [0.9, 3.07, 25.62], [4.94, 0.59, 25.45], [2.24, 0.76, 25.34], [3.77, 1.77, 24.4], [0.67, 1.62, 24.3], [2.25, 2.57, 23.28], [-0.53, 2.74, 23.14], [3.57, 0.14, 23.16], [0.72, 0.18, 22.94], [2.23, 4.04, 22.05], [-0.24, 4.26, 21.88], [-1.98, 4.42, 20.59], [0.97, 2.91, 20.74]], "largest_force_eV_per_A": 0.044}, "notes_on_the_results": {"warnings": ["The joined cell has rearranged, moving an atom of O in MoO₂ by 1.3 Å, and another search could end elsewhere."]}, "run_times": ["structure search with the learned potential PET-MAD and D3 (48 atoms): 157 s on 16 vCPUs (AMD EPYC).", "r²SCAN+rVV10 relaxation of a slab in our DFT code, 3 runs (18 to 48 atoms): 24 to 88 s each on 16 vCPUs (AMD EPYC).", "r²SCAN+rVV10 single point of a slab in our DFT code, 3 runs (18 to 48 atoms): 20 to 121 s each on 16 vCPUs (AMD EPYC)."]}